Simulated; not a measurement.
{"formula": "Zr2Ta3Fe", "space_group": "R-3m", "property": "relaxed structure and formation energy", "method": {"name": "r²SCAN", "program": "dft", "known_error": "On magnetic metals in our tests, it missed measured formation enthalpies by 0.08 eV per atom and volumes by 2% on average. Its competing phases and elements may have used any of our builds. Put on one zero, their energies agreed within 0.13 meV per atom in nine of ten, but about one magnetic run in fifty ended in another state."}, "notes": ["A learned potential took the relaxation's first steps, and DFT finished it. No distortion of lower symmetry was looked for, except any that an order of spins or orbitals brings, so the crystal may be unstable against one.", "The values with spin–orbit coupling rest on a further run, with no atom moved and the spins started along c. All the others leave it out.", "The hull is built from a list of measured and predicted phases of these elements, in the same method. Most of those were relaxed by a learned potential and then loosely by DFT, which in a few left the potential's cell as it was.", "In our tests the cohesive energies of 22 transition metals missed by 0.4 eV per atom on average, and a compound carries its elements' errors in proportion.", "The states at the Fermi level are averaged over about 0.1 eV.", "The formation energy is relative to ω-Zr (lower in r²SCAN than its usual form), bcc Ta and ferromagnetic bcc Fe.", "Our list of phases has no other structure of this formula, so none was compared.", "r²SCAN puts the magnetic metals Cr, Fe and Co too low in energy beside many of their compounds, so one that has been made can seem unstable, most of all where that element is among its competing phases. In our tests, the formation energies of CoSb, Co₂P, Zr₂Co, HfCo₂, FeGe, FeSi and Cr₃Si lay about 0.1 to 0.2 eV per atom above measured ones, but those of Pt's alloys with Cr or Fe (CrPt₃, FePt, FePt₃ and Fe₃Pt) lay about as far below.", "r²SCAN can give a metal moments that are too large, or that the real one lacks, and can choose the wrong order."], "structure": {"cell": {"a": 5.593, "c": 12.45}, "sites": [["Zr", "6c", 0, 0, 0.3754], ["Ta", "9d", 0.5, 0, 0.5], ["Fe", "3a", 0, 0, 0]], "relaxed_in": "r²SCAN", "before_relaxation": {"source": "a guess, made by putting other elements into another crystal's structure, and relaxing or resizing it with learned potentials", "space_group": "R-3m", "cell": {"a": 5.618, "c": 12.281}, "sites": [["Zr", "6c", 0, 0, 0.3756], ["Ta", "9d", 0.5, 0, 0.5], ["Fe", "3a", 0, 0, 0]]}}, "values": {"formation_energy_eV_per_atom": -0.037, "energy_above_hull_meV_per_atom": 18, "cohesive_energy_eV_per_atom": 6.69, "band_gap_eV": 0.0, "states_at_fermi_level_per_eV_per_atom": 0.74, "unenhanced_sommerfeld_coefficient_mJ_per_K2_per_mol_of_atoms": 1.74, "density_g_per_cm3": 11.54, "volume_Å3_per_atom": 18.74, "magnetic_order": "antiferromagnetic", "kind_of_order_is_decided_in_this_method": true, "net_moment_μB_per_formula_unit": 0.0, "formation_energy_with_spin_orbit_eV_per_atom": -0.041, "band_gap_with_spin_orbit_eV": 0.0, "states_at_fermi_level_with_spin_orbit_per_eV_per_atom": 0.74, "dimensions_of_bonding": 3, "is_polar": false, "nearest_neighbours_Å": {"Ta–Fe": 2.63, "Zr–Ta": 3.06}, "neighbours": {"Zr": "9 Ta (3 at 3.06 and 6 at 3.20 Å), 4 Zr (1 at 3.10 and 3 at 3.39 Å) and 3 Fe at 3.27 Å", "Ta": "2 Fe at 2.63 Å, 4 Ta at 2.80 Å and 6 Zr (2 at 3.06 and 4 at 3.20 Å) [icosahedron]", "Fe": "6 Ta at 2.63 Å and 6 Zr at 3.27 Å [distorted icosahedron]"}, "lowest_mixture_of_other_formulas": [{"formula": "Ta", "space_group": "P-42_1m", "share_of_atoms": 0.5, "formation_energy_eV_per_atom": -0.01, "lies_below_the_elements_reference": true, "structure_is_from": "the Materials Project"}, {"formula": "ZrFe2", "space_group": "Fd-3m", "share_of_atoms": 0.25, "formation_energy_eV_per_atom": -0.199, "structure_is_from": "the Materials Project"}, {"formula": "Zr", "share_of_atoms": 0.25}], "energy_above_that_mixture_meV_per_atom": 18}, "notes_on_the_results": {"notes": ["The relaxed crystal is itself among the listed phases, one built by analogy with a form of Zr₂V₃Fe."]}, "run_times": {"relaxation_and_ground_state": ["The learned potential PET-OMat, first guess at the structure, which DFT may not use (6 atoms): 11 s on 4 vCPUs (AMD EPYC).", "r²SCAN single point, 28 runs: from 7 s (6 atoms, 500 k-points, light settings) to 56 s (6 atoms, 784 k-points, spin-polarised) on 4 vCPUs, summing to 10 min.", "r²SCAN single point, 9 runs (spin-polarised): from 9 s (6 atoms, 500 k-points, light settings) to 27 s (12 atoms, 250 k-points, light settings) on 16 vCPUs, summing to 3.0 min.", "r²SCAN relaxation (6 atoms, 7×7×7 k-mesh, 5 steps): 13 s on 4 vCPUs (Intel Xeon).", "r²SCAN relaxation, 4 runs: from 7 s (6 atoms, 784 k-points, 5 steps) to 23 s (12 atoms, 196 k-points, spin-polarised, 5 steps) on 16 vCPUs, summing to 59 s.", "r²SCAN single point with band energies (12 atoms, 392 k-points, bands at 150 k-points, spin-polarised): 46 s on 16 vCPUs (Intel Xeon).", "r²SCAN single point with density of states (12 atoms, 108 k-points, 864-point k-mesh for the density of states, spin-polarised): 15 s on 16 vCPUs (AMD EPYC).", "r²SCAN+SOC single point with density of states (12 atoms, 108 k-points, 864-point k-mesh for the density of states): 63 s on 16 vCPUs (Intel Xeon).", "Together these used 2.3 vCPU-hours."]}}